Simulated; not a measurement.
{"formula": "RuRhSn4", "space_group": "I4/mcm", "property": "Mössbauer parameters", "of": {"nucleus": "119Sn"}, "method": {"name": "r²SCAN", "program": "dft", "known_error": "In our tests its isomer shifts missed 27 measured ones by 0.12 mm/s on average, and its splittings were typically a quarter off, and too large for tin(II)."}, "notes": ["The parameters are for atoms at rest. Velocities are for the γ ray of 23.87 keV. The splitting has the sign of eQVzz, for the excited level's tabulated quadrupole moment Q of −132 mb (Stone, IAEA, INDC(NDS)-0833, 2021).", "The isomer shift is against CaSnO₃ or SnO₂, from the density at the nucleus by a straight line that is fitted to the measured shifts of 27 sites. How well it ranks similar crystals hasn't been tested.", "Spin–orbit coupling is left out, which can move the gradients at and beside Sn. In our tests it moved some heavy elements' by next to nothing, and Bi's in Bi₂Se₃ by over half."], "values": {"sites": {"Sn": {"isomer_shift_mm_per_s": 1.93, "quadrupole_splitting_mm_per_s": 0.85, "Vzz_1e21_V_per_m2": -9.6, "asymmetry": 0.65, "Vzz_axis": "at right angles to c"}}}, "structure": {"cell": {"a": 6.396, "c": 11.631}, "sites": [["Ru", "4a", 0, 0, 0.25], ["Rh", "4c", 0, 0, 0], ["Sn", "16l", 0.1624, 0.6624, 0.1301]], "relaxed_in": "r²SCAN", "starting_structure": "a calculated one from the Open Quantum Materials Database"}, "ground_state": {"method": "r²SCAN", "program": "dft", "energy_above_hull_meV_per_atom": 80, "magnetic_order": "none"}, "notes_on_the_results": {"notes": ["By Löwdin's projections, Sn's valence shell holds 1.40 s and 2.53 p electrons, of which the p orbital along the axis of Vzz holds 0.91 electrons, and the two across it 0.81 each on average. These counts move charge from anions to cations, so they compare only between sites with like neighbours, and to about 0.03 electron. In our tests an imbalance of under 0.2 electron followed the gradient poorly. In a few test crystals an s electron was worth about +3.6 mm/s of shift, and a p electron −0.4."]}, "run_times": {"this_property": ["r²SCAN single point with electric field gradients (12 atoms, 800 k-points): 17 s on 16 vCPUs (Intel Xeon).", "r²SCAN single point with electric field gradients (12 atoms, 432 k-points): 45 s on 4 vCPUs (Intel Xeon).", "r²SCAN single point (12 atoms, 432 k-points): 65 s on 4 vCPUs (Intel Xeon).", "Together these used 12 vCPU-minutes."]}}